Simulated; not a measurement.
{"material": "amorphous SiO₂/largely crystalline HfO₂ with an oxide layer of 75% Ho and 25% Ti", "family": "dipole layers between amorphous silica and largely crystalline hafnia", "design": {"dopant": "Ti", "codopant": "Ho", "share": 75}, "added_cations_1e14_per_cm2": {"Ho": 5.44, "Ti": 1.81}, "method": "Learned potentials made this structure. NEP89 quenched the two films, and PET-MAD relaxed them, and then, with every mass set to 25 u, melted the middle of the stack at 5000 K, held it at 3200 K for 4.5 ps, cooled it to 1400 K in 9 ps and then to 100 K, and relaxed it. r²SCAN in our DFT code at 500 eV (PAW, Γ point, dipole correction) then relaxed it for up to 12 steps, towards 0.12 eV/Å. Atoms tagged 0 stayed where the potentials put them, and those tagged 2 moved as one body. The undoped stacks' and crystalline oxides' values were calculated beforehand in our DFT code, with the same PAW files. A threshold shift is the vacuum step of a blank, which is the same stack with a layer of HfO₂, less this stack's. The learned potential is poor for open 4f shells, so it melted Y in place of Ho, and only the DFT relaxation tells the two apart. There Ho is trivalent, with its 4f electrons held in the core, so their levels are left out of the gap.", "check_against_measurements": "This method missed its check: for six elements, differences between mean shifts were 0.32 V off, where 0.25 was allowed and predicting no change gives 0.44. That supports a large change's direction, and not its size. The other quantities are unchecked. No measured shift was compared for Ho. Measured with Ti alone, in other stacks: about +0.25 V for 1 nm of its oxide (Maeng et al., Applied Physics Letters 96, 082905, 2010).", "limits": "There is no silicon channel, gate metal or fixed charge, and the layer was put at the interface by hand. The potentials have no explicit long-range electrostatics. PET-MAD's energies favour large dipoles more than r²SCAN's do, so it probably exaggerates differences between layers. The slab's free faces can set its gap. The melt's height is fixed by an assumed volume for each oxide, which the added thickness mostly repeats.", "note": "This is one small glass. Its step scatters from glass to glass by 0.6 to 1.2 V, depending on the layer, so only the mean of many is a prediction. A state's shares are as our DFT code divides it among the atoms, and another division would give other shares.", "caution": "Some of these results are doubtful; see the notes after them.", "zero_of_the_shifts": "The blank only adds HfO₂ to HfO₂, which should shift nothing, yet its vacuum step lies 0.26 ± 0.05 V from that of the stack with no layer, for an unknown cause. So the zero of these shifts is unsure by about that much, and those from the blank were mostly more negative than the measured ones. This layer's mean shift is negative from the blank and positive from the stack with no layer, so the calculation doesn't show which way it moves a threshold.", "threshold_shift_of_all_cells_V": {"mean": -0.199, "standard_error": 0.074, "cells": 127, "mean_from_the_stack_with_no_layer": 0.061}, "r2SCAN": {"vacuum_step_hafnia_less_silica_eV": -0.883, "slab_gap_eV": 3.66, "highest_filled_state_shares": {"Si": 0.0, "O": 0.96, "Hf": 0.04, "Ho": 0.0, "Ti": 0.0}, "lowest_empty_state_shares": {"Si": 0.0, "O": 0.21, "Hf": 0.03, "Ho": 0.02, "Ti": 0.74}, "threshold_shift_V": -0.718, "largest_force_left_eV_per_angstrom": 0.091, "dopants": {"Ho": {"effective_coordination_number": 5.48, "oxygen_bond_angstrom": 2.263, "share_of_its_oxygens_on_Si": 0.31, "share_of_its_oxygens_on_Hf": 0.69}, "Ti": {"effective_coordination_number": 4.62, "oxygen_bond_angstrom": 1.91, "share_of_its_oxygens_on_Si": 0.09, "share_of_its_oxygens_on_Hf": 0.73}}, "Si_O_Si_bridges": 43, "oxygens_on_one_Si": 10, "O_O_bonds": 0}, "structure_from_the_learned_potentials": {"cell_angstrom": [10.5, 10.5, 29.0], "elements": "Si Si Si Si O Si O O O O O O O O Si O Si O O O O Si Si O Si O Si Si O Si O Si O O Si O O Si Si O Si O O O Si O Si O O O O O O O O Si O O O Si O O O O O O Si O O O Si O O O O Hf Hf Hf O O Hf O Hf O Hf O O Hf O O Hf Hf O O Hf Hf O O Hf Hf O O O O Hf O O Hf O Hf O O Hf O O O O O O O Hf O O O O Hf Hf O O O O O Hf Hf O O O O O O O O Hf Hf Ho O O O Ho O O O O O Ti Ho O O Ho O Ho O O Ti Ho", "tags": "101101010100101010011001100100000010100100011100110111110010110101011110122222222111122111122121111111221112212121212212111211212211122212122222111111111111111111111", "positions_angstrom": [[8.063, 1.504, 12.996], [0.029, 0.477, 6.373], [5.567, 1.07, 11.126], [1.849, 2.297, 10.045], [0.359, 4.674, 5.734], [9.617, 3.227, 11.138], [9.82, 3.483, 7.756], [9.698, 4.541, 12.122], [0.684, 6.24, 7.943], [7.882, 8.29, 12.144], [0.181, 1.954, 5.722], [3.672, 9.9, 8.025], [9.673, 7.652, 10.162], [10.15, 7.222, 5.745], [4.538, 3.711, 9.708], [7.643, 7.976, 5.823], [10.242, 6.356, 9.322], [6.54, 6.491, 7.621], [8.519, 3.264, 5.453], [5.514, 0.101, 9.818], [1.666, 1.168, 11.22], [5.299, 6.483, 8.633], [2.772, 0.63, 7.424], [6.59, 2.593, 17.003], [8.899, 8.778, 11.056], [7.267, 3.893, 7.675], [9.726, 9.904, 8.894], [4.165, 4.404, 18.789], [4.418, 3.445, 8.124], [9.18, 8.419, 6.249], [9.658, 9.838, 5.574], [4.358, 3.107, 6.554], [4.987, 6.878, 5.542], [2.139, 1.494, 8.652], [0.408, 5.681, 12.122], [1.559, 10.446, 6.581], [3.969, 8.475, 13.316], [0.732, 6.16, 6.313], [6.57, 6.749, 6.032], [5.292, 8.004, 9.187], [3.713, 6.039, 6.205], [9.44, 8.628, 7.868], [3.912, 6.239, 7.809], [5.394, 2.611, 10.587], [4.504, 9.406, 9.353], [1.618, 5.124, 13.11], [8.556, 4.02, 8.63], [9.779, 0.637, 7.818], [9.35, 1.98, 12.115], [10.013, 9.697, 11.977], [2.232, 6.563, 5.812], [0.432, 3.057, 10.212], [5.205, 5.24, 9.763], [1.939, 9.556, 12.448], [8.396, 3.287, 10.059], [0.933, 10.215, 11.319], [7.074, 5.351, 5.382], [8.817, 5.601, 8.953], [5.413, 5.075, 17.946], [9.993, 3.36, 6.145], [0.722, 5.758, 10.504], [4.41, 0.5, 12.189], [3.708, 4.437, 5.857], [0.643, 9.856, 9.732], [3.584, 1.677, 6.465], [0.339, 7.884, 15.508], [7.146, 3.866, 6.051], [3.016, 3.416, 10.278], [3.535, 9.128, 10.619], [8.498, 9.916, 9.937], [3.599, 9.548, 12.201], [5.812, 2.971, 5.82], [9.346, 10.492, 17.756], [0.696, 6.625, 23.565], [7.7, 6.624, 23.558], [4.199, 0.006, 22.087], [5.948, 2.67, 23.188], [7.699, 0.007, 22.089], [5.949, 4.141, 21.795], [9.451, 6.669, 21.602], [9.448, 2.67, 23.194], [4.171, 7.908, 19.611], [2.066, 4.319, 14.951], [4.324, 2.845, 19.139], [0.737, 9.038, 17.363], [5.95, 6.668, 21.602], [9.449, 4.141, 21.804], [0.763, 4.081, 18.36], [3.974, 0.576, 15.983], [7.844, 8.677, 15.761], [7.682, 9.142, 17.644], [7.699, 5.255, 22.085], [7.695, 3.818, 23.615], [2.446, 7.93, 17.529], [0.699, 5.257, 22.09], [7.831, 3.932, 17.792], [5.824, 7.821, 17.559], [9.476, 7.773, 17.62], [9.587, 6.245, 16.205], [2.294, 1.407, 19.476], [0.714, 2.777, 19.853], [0.77, 5.061, 16.287], [2.445, 1.421, 21.605], [2.448, 9.394, 21.804], [9.44, 1.379, 19.478], [0.636, 0.276, 19.978], [2.241, 0.022, 17.969], [0.697, 0.008, 22.091], [5.95, 1.418, 21.605], [5.976, 6.81, 19.426], [2.445, 6.672, 21.607], [0.215, 7.145, 12.774], [4.199, 5.256, 22.086], [1.083, 2.472, 15.126], [4.2, 6.622, 23.561], [7.528, 5.65, 16.513], [9.448, 9.392, 21.799], [4.2, 3.815, 23.613], [4.19, 0.358, 19.858], [5.95, 9.39, 21.798], [6.075, 1.432, 19.404], [7.737, 0.28, 19.997], [7.619, 5.511, 19.835], [0.698, 1.375, 23.566], [7.621, 2.751, 19.465], [9.414, 6.817, 19.5], [2.448, 2.669, 23.191], [7.362, 2.758, 13.771], [7.697, 9.066, 23.615], [0.696, 9.067, 23.616], [7.673, 8.013, 19.419], [9.536, 5.272, 18.11], [2.388, 6.942, 19.407], [2.447, 7.92, 23.192], [4.199, 9.064, 23.615], [0.699, 3.818, 23.618], [0.741, 5.525, 19.918], [7.699, 1.375, 23.564], [8.853, 3.738, 15.758], [4.198, 1.373, 23.56], [2.449, 4.142, 21.802], [9.448, 1.421, 21.608], [5.949, 7.918, 23.188], [9.448, 7.919, 23.188], [2.079, 7.511, 14.016], [5.936, 4.593, 14.742], [2.715, 5.011, 18.284], [0.914, 0.046, 15.909], [5.449, 2.269, 15.267], [8.599, 0.485, 14.144], [8.712, 6.152, 14.344], [9.617, 2.697, 17.856], [3.524, 3.097, 15.479], [6.933, 0.926, 11.976], [7.748, 4.581, 14.601], [5.31, 6.226, 16.026], [4.313, 5.415, 20.059], [2.003, 2.495, 17.693], [4.198, 9.469, 17.969], [3.246, 6.033, 15.167], [9.714, 1.535, 15.853], [0.684, 8.034, 19.4], [6.184, 0.022, 17.938], [2.342, 1.352, 16.215], [9.027, 8.566, 13.96]]}, "structure_after_r2SCAN": {"cell_angstrom": [10.5, 10.5, 29.0], "elements": "Si Si Si Si O Si O O O O O O O O Si O Si O O O O Si Si O Si O Si Si O Si O Si O O Si O O Si Si O Si O O O Si O Si O O O O O O O O Si O O O Si O O O O O O Si O O O Si O O O O Hf Hf Hf O O Hf O Hf O Hf O O Hf O O Hf Hf O O Hf Hf O O Hf Hf O O O O Hf O O Hf O Hf O O Hf O O O O O O O Hf O O O O Hf Hf O O O O O Hf Hf O O O O O O O O Hf Hf Ho O O O Ho O O O O O Ti Ho O O Ho O Ho O O Ti Ho", "tags": "101101010100101010011001100100000010100100011100110111110010110101011110122222222111122111122121111111221112212121212212111211212211122212122222111111111111111111111", "positions_angstrom": [[7.956, 1.52, 12.933], [0.029, 0.477, 6.373], [5.545, 1.068, 11.083], [1.84, 2.3, 10.04], [0.359, 4.674, 5.734], [9.602, 3.24, 11.134], [9.82, 3.483, 7.756], [9.706, 4.58, 12.059], [0.684, 6.24, 7.943], [7.825, 8.324, 12.075], [0.181, 1.954, 5.722], [3.672, 9.9, 8.025], [9.649, 7.663, 10.135], [10.15, 7.222, 5.745], [4.525, 3.722, 9.706], [7.643, 7.976, 5.823], [10.232, 6.372, 9.298], [6.54, 6.491, 7.621], [8.519, 3.264, 5.453], [5.482, 0.118, 9.769], [1.661, 1.165, 11.212], [5.299, 6.483, 8.633], [2.772, 0.63, 7.424], [6.31, 2.735, 17.136], [8.867, 8.789, 11.01], [7.267, 3.893, 7.675], [9.726, 9.904, 8.894], [4.03, 4.548, 18.438], [4.418, 3.445, 8.124], [9.18, 8.419, 6.249], [9.658, 9.838, 5.574], [4.358, 3.107, 6.554], [4.987, 6.878, 5.542], [2.139, 1.494, 8.652], [0.409, 5.721, 12.047], [1.559, 10.446, 6.581], [3.953, 8.517, 13.359], [0.732, 6.16, 6.313], [6.57, 6.749, 6.032], [5.299, 8.009, 9.167], [3.713, 6.039, 6.205], [9.44, 8.628, 7.868], [3.912, 6.239, 7.809], [5.375, 2.618, 10.582], [4.497, 9.397, 9.346], [1.661, 5.173, 12.959], [8.556, 4.02, 8.63], [9.779, 0.637, 7.818], [9.293, 2.034, 12.147], [9.984, 9.724, 11.932], [2.232, 6.563, 5.812], [0.415, 3.041, 10.211], [5.202, 5.244, 9.761], [1.93, 9.542, 12.409], [8.384, 3.285, 10.052], [0.922, 10.216, 11.301], [7.074, 5.351, 5.382], [8.817, 5.601, 8.953], [5.239, 5.283, 17.605], [9.993, 3.36, 6.145], [0.739, 5.789, 10.444], [4.393, 0.506, 12.146], [3.708, 4.437, 5.857], [0.646, 9.847, 9.717], [3.584, 1.677, 6.465], [0.23, 8.007, 15.301], [7.146, 3.866, 6.051], [3.0, 3.425, 10.267], [3.556, 9.092, 10.627], [8.478, 9.934, 9.9], [3.598, 9.551, 12.199], [5.812, 2.971, 5.82], [9.298, 10.609, 17.406], [0.616, 6.725, 23.231], [7.619, 6.724, 23.224], [4.119, 0.106, 21.753], [5.868, 2.77, 22.854], [7.618, 0.108, 21.755], [5.868, 4.241, 21.461], [9.37, 6.769, 21.268], [9.367, 2.77, 22.86], [4.078, 8.04, 19.305], [2.048, 4.374, 14.777], [4.141, 2.997, 18.84], [0.665, 9.183, 17.115], [5.87, 6.768, 21.268], [9.369, 4.241, 21.469], [0.666, 4.18, 18.087], [3.953, 0.633, 15.759], [7.715, 8.617, 15.552], [7.59, 9.238, 17.408], [7.619, 5.355, 21.75], [7.614, 3.918, 23.281], [2.37, 8.058, 17.213], [0.619, 5.357, 21.756], [7.754, 4.077, 17.703], [5.74, 7.967, 17.292], [9.395, 7.919, 17.386], [9.476, 6.375, 15.967], [2.247, 1.541, 19.154], [0.691, 2.905, 19.582], [0.618, 5.145, 15.962], [2.365, 1.521, 21.271], [2.367, 9.494, 21.47], [9.362, 1.461, 19.185], [0.57, 0.379, 19.64], [2.18, 0.144, 17.664], [0.616, 0.108, 21.756], [5.87, 1.518, 21.27], [5.849, 6.924, 19.102], [2.364, 6.772, 21.272], [0.194, 7.17, 12.708], [4.118, 5.356, 21.752], [1.02, 2.562, 14.839], [4.12, 6.722, 23.226], [7.449, 5.732, 16.299], [9.367, 9.492, 21.464], [4.119, 3.915, 23.279], [4.146, 0.49, 19.496], [5.869, 9.49, 21.464], [6.008, 1.592, 19.006], [7.658, 0.345, 19.613], [7.5, 5.557, 19.436], [0.618, 1.475, 23.231], [7.622, 2.842, 19.325], [9.358, 6.947, 19.201], [2.368, 2.77, 22.856], [7.143, 2.737, 13.633], [7.617, 9.166, 23.281], [0.615, 9.168, 23.282], [7.574, 8.084, 19.15], [9.466, 5.389, 17.837], [2.318, 7.055, 19.088], [2.367, 8.02, 22.858], [4.119, 9.165, 23.28], [0.618, 3.918, 23.284], [0.661, 5.651, 19.61], [7.618, 1.475, 23.23], [8.59, 3.652, 15.596], [4.117, 1.473, 23.225], [2.368, 4.242, 21.467], [9.368, 1.521, 21.274], [5.869, 8.018, 22.854], [9.367, 8.019, 22.854], [2.013, 7.548, 13.966], [5.818, 4.621, 14.634], [2.578, 5.124, 17.935], [0.886, 0.122, 15.586], [5.412, 2.324, 15.234], [8.502, 0.518, 14.089], [8.62, 6.17, 14.137], [9.532, 2.817, 17.632], [3.474, 3.091, 15.252], [6.941, 0.865, 11.856], [7.616, 4.622, 14.457], [5.303, 6.434, 15.701], [4.174, 5.543, 19.724], [1.857, 2.587, 17.353], [4.13, 9.596, 17.662], [3.22, 6.078, 15.027], [9.713, 1.636, 15.651], [0.624, 8.152, 19.117], [6.113, 0.142, 17.556], [2.296, 1.424, 15.912], [8.968, 8.678, 13.855]]}, "notes_on_the_results": {"known_limit": "Where our DFT code holds a lanthanide's 4f shell in the core, it uses pslibrary's PAW files with an added f projector. That projector was set by agreement with VASP, so a repeat in VASP isn't wholly independent. "}, "run_times": ["melt and quench of 2 cells with the learned potential PET-MAD, 64 runs (165 atoms): 2,099 to 6,058 s each on 4 vCPUs (AMD EPYC, Intel Xeon).", "r²SCAN relaxation in our DFT code, 128 runs (165 atoms): 140 to 911 s each on 16 vCPUs (AMD EPYC, Intel Xeon).", "HSE06 single point in our DFT code, 4 runs (165 atoms): 481 to 736 s each on 16 vCPUs (AMD EPYC)."]}